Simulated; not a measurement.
{"formula": "V3BrCl7", "space_group": "Cm", "property": "magnetic ground state among collinear orders", "method": {"name": "r²SCAN+U+rVV10 (U = 1 eV on V)", "program": "dft", "known_error": "On oxides and halides with a U in our tests, it told rightly whether a magnet has a net moment or is an antiferromagnet in 158 of 184, missed measured ordered moments by 0.3 μB on average, and gave an order to 10 of 11 that really have none. Its competing phases and elements may have used any of our builds. Put on one zero, their energies agreed within 0.13 meV per atom in nine of ten, but about one magnetic run in fifty ended in another state."}, "notes": ["The moments are spins alone, and a site's is that within a sphere whose radius is about 0.4 of its atom's shortest bond.", "A label such as V1 counts that element's sites, in the structure's order.", "In our tests on five chlorides and bromides, the gap in r²SCAN with a U was up to 1.5 eV too narrow."], "caution": "Some of these results are doubtful; see the notes after them.", "structure": {"cell": {"a": 12.439, "b": 7.142, "c": 8.415, "beta": 136.46}, "sites": [["V", "2a", 0, 0, 0], ["V", "4b", 0.248, 0.2484, -0.0001], ["Br", "2a", 0.6984, 0, 0.7289], ["Cl", "2a", 0.2125, 0, 0.7753], ["Cl", "2a", 0.2857, 0, 0.2437], ["Cl", "2a", 0.7842, 0, 0.2236], ["Cl", "4b", 0.0151, 0.2408, 0.221], ["Cl", "4b", 0.4809, 0.2589, 0.7762]], "relaxed_in": "r²SCAN+U+rVV10 (U = 1 eV on V)", "starting_structure": "a calculated one from the Alexandria database"}, "values": {"magnetic_order": "ferromagnetic", "kind_of_order_is_decided_in_this_method": false, "net_moment_μB_per_formula_unit": 7.0, "magnetisation_T": 0.32, "site_moments_μB": {"V1": 2.32, "V2": 1.88, "Cl1": -0.03, "Cl4": -0.04, "Cl5": -0.04}, "list_of_orders": [{"order": "parallel spins", "energy_meV_per_magnetic_atom": 0}, {"order": "spins opposed in none of the V2–V2 pairs at 3.55 Å, none of the V1–V2 pairs at 3.56 Å, none of the V2–V2 pairs at 3.59 Å, none of the V1–V2 pairs at 3.61 Å and all of the V2–V2 pairs at 5.80 Å", "energy_meV_per_magnetic_atom": 0.6}, {"order": "spins opposed in all of the V2–V2 pairs at 3.55 Å, half of the V1–V2 pairs at 3.56 Å, none of the V2–V2 pairs at 3.59 Å, none of the V1–V2 pairs at 3.61 Å and half of the V2–V2 pairs at 5.80 Å", "energy_meV_per_magnetic_atom": 8.3}]}, "ground_state": {"method": "r²SCAN+U+rVV10", "program": "dft", "energy_above_hull_meV_per_atom": 12}, "notes_on_the_results": {"notes": ["By their coarse meshes of k-points, the list's energies can be several meV off.", "The magnetic order is undecided, since the lowest states are too close to rank with confidence. One of them has opposed spins and no net moment, and the values are for another.", "This is the lowest state found from 18 collinear starts. The list's distances and energies, per V, are from rougher runs with fewer k-points, on the structure relaxed from parallel spins. With the full k-points, and relaxed only where that promised a gain, the best other state lies 0.6 meV per V higher. The list leaves out further states, from +9.4 up.", "The electrons with a U may settle in several states, and this is the lowest that a search found in this cell."]}}